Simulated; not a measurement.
{"material": "amorphous Al₉₅Hf₅ oxide", "family": "amorphous high-κ oxides", "design": {"base": "Al", "second": "Hf", "second_percent": 5, "third": null, "third_percent": 0, "fourth": null, "fourth_percent": 0, "nitrogen": 0}, "nominal_atomic_percent": {"Al": 37.62, "Hf": 1.98, "O": 60.4}, "method": "One cell of this glass, which learned potentials quenched from the melt and DFT then relaxed. One cell's values scatter about the glass's. Springs kept the hot anions from pairing. So fast a quench leaves more disorder than a real glass has, and the composition may really crystallise or unmix. VASP then calculated the cells in r²SCAN+rVV10 at one k-point, without spin. A cell counts as relaxed if no force is over 0.15 eV/Å. A learned potential proposes how the ions follow a strain or a field, and directions in which it slides are pinned. That can leave one cell's modulus a fifth too high. The moduli are Voigt's averages, an upper bound. Neighbours are counted within 1.32 times the cation's usual distance to its three nearest anions, and their means are over the cations. The mean bond length averages each kind of bond's median. The formation energy is from the elements' crystals and molecules, whose runs had their own cutoff and k-meshes, with no correction. The electrons' responses are plain r²SCAN's. The spectrum is of independent electrons on a finer mesh, with the empty bands raised by HSE06's shift. Tauc's line is fitted where α is 30,000 to 200,000 per cm, and no gap is given where it ends well below the cells' lowest transitions. The index is at 633 nm, from ε∞ in a finite field, with that spectrum's dispersion.", "check_against_measurements": {"summary": "Against measurements on dense films and bulk glasses of oxides and oxynitrides, this method's mean error, and its root-mean-square error in a change, were: density 1% low and 5% (45 cases); Young's modulus 18% low and 21% (29 cases); index 1% high and 3% (34 cases); dielectric constant κ 3% low and 37% (76 cases); Tauc gap 13% low and 23% (31 cases, and 1 with no value). Over amorphous materials of all sorts, they were 1% high and 2% for 50 bond lengths, and 1% high and 13% for 53 coordination numbers. No formation energy or thermal conductivity was compared.", "properties": {"density": {"bar": "met", "least_change_taken_as_resolved": "12%"}, "Young's modulus": {"bar": "missed, with an error in a change of 21% (23% among films), against a bar of 11% and 64% for predicting no change", "least_change_taken_as_resolved": "26%"}, "refractive index": {"bar": "missed, with an error in a change of 4.1% among films, against a bar of 3.5% and 19% for predicting no change", "least_change_taken_as_resolved": "7%"}, "dielectric constant κ": {"bar": "missed, with an error in a change of 37% (45% among films), against a bar of 15% and 90% for predicting no change", "least_change_taken_as_resolved": "57%"}, "Tauc gap": {"bar": "missed, with an error in a change of 23%, against a bar of 9% and 39% for predicting no change", "least_change_taken_as_resolved": "26%"}, "mean bond length": {"bar": "missed, with an error in a change of 2.7% among films, against a bar of 2% and 22% for predicting no change", "least_change_taken_as_resolved": "4%"}, "mean coordination number": {"bar": "missed, with an error in a change of 13% (15% among films), against a bar of 10% and 69% for predicting no change", "least_change_taken_as_resolved": "17%"}}}, "atoms_in_the_cell": {"Al": 38, "Hf": 2, "O": 61}, "density_g_per_cm3": 3.73, "youngs_modulus_gpa": 166.534, "mean_coordination": 4.65, "mean_bond_length_angstrom": 1.827, "formation_energy_ev_per_atom": -3.258, "bulk_modulus_gpa": 135.354, "shear_modulus_gpa": 64.302, "failures": [], "structure_from_the_learned_potential": {"cubic_cell_side_angstrom": 10.172, "positions_angstrom": {"Al": [[0.628, 6.558, 5.172], [2.18, 2.549, 8.747], [3.04, 4.597, 5.954], [5.956, 5.121, 5.068], [5.879, 8.362, 6.261], [6.358, 5.02, 0.068], [3.825, 6.493, 1.246], [9.107, 8.282, 7.39], [8.381, 9.471, 2.939], [1.607, 9.863, 7.884], [0.325, 9.68, 5.129], [7.945, 1.622, 5.306], [6.804, 3.396, 2.348], [6.74, 9.598, 0.54], [9.747, 0.277, 0.309], [1.205, 7.445, 9.527], [9.412, 1.191, 7.539], [8.841, 4.663, 5.165], [2.554, 4.16, 3.206], [4.618, 0.43, 8.815], [5.918, 8.037, 3.461], [4.131, 9.585, 1.175], [3.291, 7.531, 7.016], [8.462, 6.872, 10.071], [1.862, 4.319, 0.534], [7.732, 4.68, 7.905], [2.644, 1.013, 3.122], [8.517, 6.336, 2.562], [0.746, 4.881, 7.917], [1.674, 2.143, 5.739], [5.746, 7.45, 9.085], [3.444, 6.955, 4.218], [5.84, 0.739, 3.762], [3.633, 10.115, 5.699], [4.964, 2.445, 6.374], [4.353, 2.612, 1.185], [9.143, 3.198, 9.938], [6.883, 1.943, 8.579]], "Hf": [[9.956, 2.502, 2.832], [1.12, 8.286, 2.074]], "O": [[6.962, 4.612, 3.649], [4.817, 4.199, 6.161], [6.156, 1.842, 5.234], [5.764, 6.873, 4.924], [2.626, 9.717, 2.133], [1.428, 5.646, 9.425], [9.324, 4.378, 8.55], [7.173, 3.561, 9.276], [10.148, 5.273, 6.306], [7.915, 2.1, 7.135], [0.659, 9.058, 0.18], [10.041, 9.172, 3.472], [7.625, 7.825, 2.995], [9.227, 0.484, 5.842], [9.002, 1.507, 9.352], [4.944, 7.233, 7.507], [3.703, 5.197, 4.228], [2.153, 8.191, 8.18], [7.088, 6.006, 8.833], [3.212, 3.282, 10.053], [7.836, 0.797, 3.655], [4.028, 0.452, 4.043], [3.634, 8.277, 5.41], [1.828, 9.966, 6.101], [3.154, 2.586, 2.566], [4.328, 1.002, 0.468], [9.429, 5.871, 4.013], [1.868, 3.706, 4.873], [5.769, 2.005, 2.526], [5.59, 3.936, 1.169], [2.459, 7.479, 0.752], [0.785, 3.137, 9.861], [7.748, 5.635, 1.082], [2.263, 3.943, 7.505], [6.093, 9.313, 4.692], [6.5, 0.464, 9.349], [5.201, 2.081, 8.051], [4.388, 7.367, 2.712], [0.38, 1.137, 1.614], [7.168, 8.062, 10.038], [9.642, 7.219, 8.755], [0.792, 1.984, 7.287], [0.927, 3.983, 2.271], [2.354, 6.247, 6.201], [4.721, 8.881, 9.796], [8.465, 3.088, 1.536], [7.414, 8.347, 7.121], [2.966, 5.098, 1.724], [4.727, 9.781, 7.088], [7.412, 4.85, 6.201], [8.337, 9.91, 1.23], [2.714, 0.812, 8.641], [1.185, 1.27, 4.181], [9.711, 7.074, 1.388], [9.006, 2.983, 4.661], [5.737, 9.467, 2.083], [1.698, 7.119, 3.755], [10.129, 8.042, 5.909], [5.032, 6.236, 0.036], [9.994, 9.746, 8.063], [3.377, 1.794, 6.049]]}}, "structure_relaxed_by_dft": {"cubic_cell_side_angstrom": 10.164, "positions_angstrom": {"Al": [[0.634, 6.549, 5.175], [2.191, 2.546, 8.737], [3.042, 4.591, 5.951], [5.947, 5.117, 5.062], [5.869, 8.357, 6.249], [6.348, 5.016, 0.066], [3.823, 6.488, 1.241], [9.099, 8.276, 7.381], [8.375, 9.462, 2.94], [1.603, 9.851, 7.879], [0.323, 9.67, 5.127], [7.935, 1.624, 5.297], [6.797, 3.391, 2.349], [6.736, 9.589, 0.543], [9.742, 0.281, 0.31], [1.202, 7.437, 9.523], [9.402, 1.197, 7.531], [8.833, 4.667, 5.163], [2.552, 4.163, 3.202], [4.616, 0.428, 8.814], [5.918, 8.029, 3.455], [4.121, 9.568, 1.176], [3.283, 7.518, 7.009], [8.454, 6.863, 10.055], [1.863, 4.309, 0.536], [7.719, 4.673, 7.9], [2.634, 1.017, 3.112], [8.515, 6.327, 2.554], [0.74, 4.859, 7.924], [1.673, 2.146, 5.735], [5.742, 7.442, 9.072], [3.45, 6.95, 4.213], [5.828, 0.735, 3.752], [3.632, 10.108, 5.695], [4.962, 2.443, 6.374], [4.356, 2.609, 1.184], [9.139, 3.196, 9.94], [6.882, 1.941, 8.58]], "Hf": [[9.949, 2.487, 2.843], [1.118, 8.277, 2.074]], "O": [[6.95, 4.603, 3.651], [4.815, 4.194, 6.158], [6.147, 1.835, 5.23], [5.751, 6.868, 4.915], [2.618, 9.708, 2.133], [1.422, 5.638, 9.425], [9.306, 4.383, 8.56], [7.157, 3.558, 9.274], [10.14, 5.264, 6.309], [7.905, 2.111, 7.127], [0.657, 9.051, 0.178], [10.038, 9.171, 3.469], [7.623, 7.814, 2.987], [9.219, 0.49, 5.837], [8.991, 1.507, 9.343], [4.936, 7.225, 7.498], [3.705, 5.191, 4.225], [2.145, 8.18, 8.17], [7.073, 6.002, 8.822], [3.216, 3.278, 10.046], [7.839, 0.806, 3.646], [4.018, 0.454, 4.038], [3.635, 8.271, 5.408], [1.826, 9.958, 6.094], [3.154, 2.589, 2.563], [4.325, 0.995, 0.471], [9.427, 5.869, 4.008], [1.869, 3.705, 4.866], [5.762, 1.999, 2.515], [5.582, 3.939, 1.174], [2.459, 7.475, 0.75], [0.79, 3.133, 9.835], [7.743, 5.629, 1.077], [2.267, 3.945, 7.5], [6.091, 9.309, 4.682], [6.501, 0.458, 9.34], [5.197, 2.079, 8.052], [4.39, 7.364, 2.702], [0.39, 1.14, 1.607], [7.16, 8.054, 10.033], [9.633, 7.214, 8.744], [0.795, 1.986, 7.284], [0.921, 3.973, 2.258], [2.35, 6.241, 6.187], [4.716, 8.873, 9.787], [8.459, 3.085, 1.542], [7.405, 8.342, 7.107], [2.961, 5.098, 1.725], [4.729, 9.778, 7.082], [7.404, 4.854, 6.198], [8.336, 9.899, 1.232], [2.714, 0.808, 8.633], [1.179, 1.274, 4.178], [9.707, 7.066, 1.378], [8.999, 2.986, 4.664], [5.735, 9.461, 2.084], [1.7, 7.112, 3.754], [10.122, 8.035, 5.907], [5.026, 6.231, 0.032], [9.983, 9.739, 8.052], [3.375, 1.794, 6.047]]}}, "run_times": ["melt and quench on the learned potential PET-MAD-S 1.6 (with VASP's single points, to correct its pressure), 6 runs (101 atoms): 2,754 to 8,887 s each on 4 vCPUs (AMD EPYC, Intel Xeon).", "r²SCAN+rVV10 relaxation in VASP, 6 runs (101 atoms): 248 to 354 s each on 16 vCPUs (AMD EPYC, Intel Xeon).", "r²SCAN response to a field in VASP, 4 runs (101 atoms): 515 to 737 s each on 16 vCPUs (AMD EPYC, Intel Xeon).", "r²SCAN+rVV10 force constants in VASP, 4 runs (101 atoms): 408 to 792 s each on 16 vCPUs (AMD EPYC).", "r²SCAN+rVV10 elastic constants in VASP, 6 runs (101 atoms): 553 to 1,425 s each on 16 vCPUs (AMD EPYC, Intel Xeon).", "HSE06 levels in VASP, 4 runs (101 atoms): 92 to 135 s each on 16 vCPUs (AMD EPYC).", "r²SCAN optical spectrum in VASP, 4 runs (101 atoms): 349 to 609 s each on 16 vCPUs (AMD EPYC, Intel Xeon)."]}